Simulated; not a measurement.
{"formula": "Sr4Cu3Mn2O4S4", "space_group": "Ibam", "property": "electric field gradients and quadrupole couplings", "method": {"name": "r²SCAN", "program": "dft", "known_error": "In our tests on 74 crystals, none a known magnet or with a U, 83 quadrupole couplings lay typically 10% from the measured ones, but small ones can be far off, and in four salts with nearly degenerate d orbitals Fe's Mössbauer splittings were mostly 1.6 to 3 times too large."}, "notes": ["The gradients are for atoms at rest. Vzz is the tensor's principal value of largest size. A coupling is the size of eQVzz/h, for the isotope's tabulated quadrupole moment Q (Stone, IAEA, INDC(NDS)-0833, 2021). A site's number counts its element's sites in the structure's order.", "The gradients are those of the magnetic state, whose order, uneven filling of the orbitals or slight distortion can give a site a gradient or an asymmetry that the structure's symmetry forbids. Where it makes a site's atoms differ, the largest is given. An NQR line leaves out the hyperfine field of that order, which would split it.", "The remaining notes are on the crystal's structure and ground state.", "r²SCAN can give a metal moments that are too large, or that the real one lacks, and can choose the wrong order."], "caution": "Some of these results are doubtful; see the notes after them.", "values": {"sites": {"Sr": {"Vzz_1e21_V_per_m2": 0.92, "asymmetry": 0.81, "isotope": "87Sr", "quadrupole_coupling_size_MHz": 6.77, "highest_NQR_line_MHz": 1.07}, "Cu1": {"Vzz_1e21_V_per_m2": 0.79, "asymmetry": 0.52, "Vzz_axis": "along c", "isotope": "63Cu", "quadrupole_coupling_size_MHz": 4.18, "highest_NQR_line_MHz": 2.18}, "Cu2": {"Vzz_1e21_V_per_m2": 0.92, "asymmetry": 0.33, "Vzz_axis": "at 81° to its shortest bond (to S)", "isotope": "63Cu", "quadrupole_coupling_size_MHz": 4.89, "highest_NQR_line_MHz": 2.49}, "Mn": {"Vzz_1e21_V_per_m2": 8.68, "asymmetry": 0.17, "isotope": "55Mn", "quadrupole_coupling_size_MHz": 69.3, "highest_NQR_line_MHz": 20.7}, "O1": {"Vzz_1e21_V_per_m2": 6.01, "asymmetry": 0.58, "isotope": "17O", "quadrupole_coupling_size_MHz": 3.72, "highest_NQR_line_MHz": 1.05}, "O2": {"Vzz_1e21_V_per_m2": 6.39, "asymmetry": 0.57, "isotope": "17O", "quadrupole_coupling_size_MHz": 3.96, "highest_NQR_line_MHz": 1.12}, "O3": {"Vzz_1e21_V_per_m2": 6.23, "asymmetry": 0.51, "isotope": "17O", "quadrupole_coupling_size_MHz": 3.85, "highest_NQR_line_MHz": 1.11}, "S": {"Vzz_1e21_V_per_m2": -4.94, "asymmetry": 0.37, "isotope": "33S", "quadrupole_coupling_size_MHz": 8.29, "highest_NQR_line_MHz": 4.24}}}, "structure": {"cell": {"a": 5.643, "b": 11.289, "c": 17.221}, "sites": [["Sr", "16k", 0.2435, 0.3763, 0.0999], ["Cu", "4a", 0, 0, 0.25], ["Cu", "8g", 0, 0.2553, 0.25], ["Mn", "8j", 0.2453, 0.1259, 0], ["O", "4c", 0, 0, 0], ["O", "4d", 0.5, 0, 0], ["O", "8j", 0.007, 0.7503, 0], ["S", "16k", 0.2419, 0.1271, 0.1718]], "relaxed_in": "r²SCAN", "starting_structure": "a calculated one from the Materials Project"}, "ground_state": {"method": "r²SCAN", "program": "dft", "energy_above_hull_meV_per_atom": 21, "magnetic_order": "antiferromagnetic", "kind_of_order_is_decided_in_this_method": false}, "notes_on_the_results": {"notes": ["By Löwdin's projections, Cu1's d orbitals hold 9.81 electrons, and dxy + dx²−y² − (dxz + dyz)/2 − dz² is +0.01, with z along the axis of Vzz; Cu2's d orbitals hold 9.81 electrons, and dxy + dx²−y² − (dxz + dyz)/2 − dz² is +0.01, with z along the axis of Vzz. These counts move charge from anions to cations, so they compare only between sites with like neighbours, and to about 0.03 electron. A positive imbalance makes Vzz more positive, but uneven p orbitals, which aren't counted, often outweigh it.", "At Sr, Mn, O1, O2, O3 and S, a coarser mesh of k-points may change the gradient by up to a quarter, or by 0.04 × 10²¹ V/m² where it is small.", "Where the asymmetry is near 1, Vzz's sign and axis say little.", "The remaining notes are on the crystal's structure and ground state.", "The magnetic order is undecided, since the lowest states are too close to rank with confidence."]}, "run_times": {"this_property": ["r²SCAN single point with electric field gradients, 2 runs (68 atoms, spin-polarised): 4.5 min (48 k-points) and 12 min (135 k-points) on 16 vCPUs (AMD EPYC).", "r²SCAN single point (68 atoms, 96 k-points, spin-polarised): 11 min on 16 vCPUs (AMD EPYC).", "Together these used 7.3 vCPU-hours."]}}